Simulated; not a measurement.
{"formula": "NaErO2", "space_group": "R-3m", "property": "dielectric response", "method": {"name": "r²SCAN perturbation theory, at 0 K", "program": "our DFT code", "known_error": "In our tests against measurements, in r²SCAN, electronic permittivities of main-group and closed-shell compounds were typically 4% too high (65 crystals), and static ones under 20 were 4% off (85, mostly measured at room temperature); in oxides with 4f in the core, three electronic ones were within 7% and four static ones under 30 were 1 to 22% off."}, "notes": ["The indices and the reflectance, at normal incidence, hold well below the gap and above the vibrations, and the polarisability is by Clausius and Mossotti's relation. A single permittivity is a mean over directions, and the single index and the reflectance follow from the mean electronic permittivity. The principal indices are listed lowest first, and the birefringence is their spread.", "Tensors have x along a and y in the plane of a and b, and a Born tensor is that of the atom at its site's listed position, with a row for each direction of the field.", "The listed frequencies are harmonic, at Γ and transverse, with each degenerate set given once. Stability away from Γ wasn't calculated.", "The remaining notes are on the crystal's structure and ground state.", "A real form can lie above another if it is made at high pressure or temperature. DFT can also misrank two forms, as r²SCAN puts rutile above anatase, and hcp Co above bcc.", "Er is calculated as trivalent, with its 4f electrons held in the core, so their moment and levels are left out. Its PAW file is pslibrary's, regenerated with an added f projector that was set by agreement with VASP.", "The gap in r²SCAN is usually too narrow, but the 4f levels that are left out, above all Pr's and Tb's, can really lie inside a wide gap, and make the real one narrower still."], "caution": "The crystal's structure or ground state is in some doubt; see the notes after the results.", "values": {"static_permittivity": 13.2, "electronic_permittivity": 3.34, "ionic_permittivity": 9.89, "refractive_index": 1.83, "principal_refractive_indices": [1.697, 1.888, 1.888], "birefringence": 0.191, "reflectance_below_the_gap": 0.086, "electronic_polarisability_Å3_per_formula_unit": 5.59, "static_permittivity_tensor": [[15.7, 0, 0], [0, 15.7, 0], [0, 0, 8.35]], "electronic_permittivity_tensor": [[3.56, 0, 0], [0, 3.56, 0], [0, 0, 2.88]], "born_charges_e": [{"site": "Na", "mean": 1.09, "tensor": [[0.98, 0, 0], [0, 0.98, 0], [0, 0, 1.33]]}, {"site": "Er", "mean": 3.49, "tensor": [[4.09, 0, 0], [0, 4.09, 0], [0, 0, 2.29]]}, {"site": "O", "mean": -2.29, "tensor": [[-2.54, 0, 0], [0, -2.54, 0], [0, 0, -1.81]]}], "infrared_active_frequencies_cm-1": [134, 243, 269, 364], "permittivity_that_each_adds": [0.09, 1.13, 7.98, 0.69], "other_optical_frequencies_cm-1": [388, 502], "highest_polar_longitudinal_frequency_cm-1": 563}, "structure": {"cell": {"a": 3.356, "c": 16.444}, "sites": [["Na", "3a", 0, 0, 0], ["Er", "3b", 0, 0, 0.5], ["O", "6c", 0, 0, 0.2371]], "relaxed_in": "r²SCAN", "starting_structure": "a measured one from the Crystallography Open Database"}, "ground_state": {"method": "r²SCAN", "program": "our DFT code", "energy_above_hull_meV_per_atom": 6, "magnetic_order_without_4f_moments": "none"}, "notes_on_the_results": {"notes": ["Of the 9.89 that the ions add to the mean permittivity, 7.98 comes from the vibration at 269 cm⁻¹ (kinetic energy 86% O and 12% Er) and 1.13 from that at 243 cm⁻¹ (82% Na and 15% O). The polar vibrations' mean frequency, weighted by what each adds and taken over inverse squares, is 270 cm⁻¹.", "The lowest optical vibration's kinetic energy is 87% Na and 13% Er, and the highest one's 100% O.", "The structure's symmetry forbids piezoelectricity.", "The remaining notes are on the crystal's structure and ground state.", "The crystal lies 6 meV per atom above another structure of this formula, a measured one (COD 1533712) in space group C2/c."]}, "run_times": {"this_property": ["Our DFT code, r²SCAN DFPT Γ-point phonons, permittivity and Born charges with their ground state (4 atoms, 196 k-points, 256-point k-mesh for the field's response in a reduced basis, 784-point k-mesh for the sum of the electric susceptibility): 2.4 min on 4 vCPUs (Intel Xeon)."]}}